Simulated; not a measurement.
{"formula": "Hg(NO3)(OH)", "space_group": "P2_1/c", "property": "point defect", "of": {"defect": "H vacancy"}, "method": {"name": "HSE06 supercell at one k-point, with the atoms held where r²SCAN+rVV10 left them after a search in PBEsol, and corrected for its size", "program": "VASP 6.6.1, with our DFT code for the band gap and the permittivities, and pydefect 0.10.1 for the correction"}, "notes": ["The remaining notes are on the crystal's structure and ground state.", "The gap in r²SCAN+rVV10 is typically 20 to 30% too narrow, by our tests."], "caution": "Some of these results are doubtful; see the notes after them.", "structure": {"cell": {"a": 6.517, "b": 7.163, "c": 7.621, "beta": 114.42}, "sites": [["Hg", "4e", 0.004, 0.1311, 0.2725], ["N", "4e", 0.4135, 0.159, 0.0811], ["H", "4e", 0.2754, 0.6358, 0.9502], ["O", "4e", 0.1095, 0.6305, 0.9024], ["O", "4e", 0.213, 0.1049, 0.0384], ["O", "4e", 0.4266, 0.5722, 0.2977], ["O", "4e", 0.4434, 0.2005, 0.4961]], "relaxed_in": "r²SCAN+rVV10", "starting_structure": "a calculated one from the Materials Project"}, "values": {"host_band_gap_eV": 3.78, "stable_charges": [1, 0, -1], "transition_levels": [{"charges": "+1/0", "above_valence_band_eV": 1.34, "below_conduction_band_eV": 2.44}, {"charges": "0/-1", "above_valence_band_eV": 1.47, "below_conduction_band_eV": 2.31}]}, "ground_state": {"method": "r²SCAN+rVV10", "program": "our DFT code", "energy_above_hull_meV_per_atom": 0, "magnetic_order": "none"}, "notes_on_the_results": {"notes": ["Charges from +1 to −1 were calculated, in a supercell of 84 atoms whose images lie 9.7 Å apart. There, at one mean-value k-point, away from Γ, VASP relaxed about ten defect structures with PBEsol, and then, with r²SCAN+rVV10, the best at each charge that the defect held. A relaxation stops, often at its first step in the second functional, once it is predicted to gain under 4 meV more in the first or 8 meV in the second, and that gain is counted. One that runs out of steps may have up to 50 meV left. The size correction (after Kumagai and Oba) uses a static permittivity of 6.5 to 9.4 by axis.", "VASP then ran HSE06 on three of the defect's structures and on the perfect cell, with the atoms held. Those are the states that were stable in r²SCAN or might become so, and the hybrid hasn't tested any other charge. The valence-band top is the perfect cell's highest level, moved by r²SCAN's step from its k-point to the true top, and the gap of 3.8 eV is HSE06's by our DFT code. These values leave out spin–orbit coupling, which narrows the ground state's gap by 0.03 eV.", "As the Fermi level rises through the gap, the defect's charge goes from +1 to 0, then −1. (+1/0) lies 1.34 eV above the valence-band top and 2.44 eV below the conduction-band bottom. (0/−1) lies 1.47 eV above the valence-band top and 2.31 eV below the conduction-band bottom.", "Counting from the valence-band top, the study from r²SCAN+rVV10's energies, in the same gap, has (+1/0) at 1.19 eV; (0/−1) at 1.48 eV.", "At a charge of −1, its nearest O (at first 0.99 Å away) moves about 0.2 Å outwards. At a charge of 0, with one unpaired electron and 84% of the atoms' spin on one O, its nearest O (at first 0.99 Å away) moves by under 0.05 Å on average. At a charge of +1, its nearest O (at first 0.99 Å away) moves about 0.35 Å inwards, and two O have formed a bond of 1.43 Å.", "The charge 0 is stable by only 0.06 eV, which is within this method's error, so it may not be stable at all. HSE06 often makes so wide a gap too narrow, by a few tenths of an eV or, in the widest, by over 2 eV, so levels may lie further from one edge or both than is given, and one just inside the true gap may be missed.", "At positive charges the search also started with the atom that has lost its H bonded to a neighbouring one. Where that left a charge with several likely forms, r²SCAN+rVV10 relaxed each, and chose among them. A lower form that none of the starts leads to isn't ruled out."], "on_the_method": {"known_error": "This sort of defect wasn't checked systematically, but donors' levels deeper than 0.1 eV were 0.3 eV from measured ones on average, and anion vacancies' 0.5 eV."}}, "run_times": {"this_property": ["Our DFT code, r²SCAN single point (28 atoms, 36 k-points): 7 s on 4 vCPUs (AMD EPYC 9R45).", "Our DFT code, r²SCAN single point (28 atoms, 120 k-points): 10 s on 16 vCPUs (AMD EPYC).", "Our DFT code, r²SCAN single point with band energies, 2 runs (28 atoms, 36 k-points): 8 s (bands at 16 k-points) and 14 s (bands at 92 k-points) on 16 vCPUs (AMD EPYC).", "Our DFT code, HSE06 single point with band energies (28 atoms, 36 k-points, bands at 1 k-point): 3.2 min on 16 vCPUs (Intel Xeon).", "Our DFT code, r²SCAN single point with band energies (28 atoms, 60 k-points, bands at 4 k-points): 12 s on 16 vCPUs (Intel Xeon).", "Our DFT code, r²SCAN DFPT Γ-point phonons, permittivity and Born charges with their ground state (28 atoms, 48 k-points, further k-points of its own for the field's response): 1.9 min on 16 vCPUs (Intel Xeon).", "pydefect, finite-size charge corrections, 11 runs: 2 to 4 s each on 4 vCPUs, summing to 29 s.", "Its runs, timed or not, include those on the perfect crystal, and the semilocal search for the defect's structures."]}}